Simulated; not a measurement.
{"formula": "Ti6CoCu", "space_group": "I4/mmm", "property": "magnetic ground state among collinear orders", "method": {"name": "r²SCAN", "program": "dft", "known_error": "On metals of V to Ni other than oxides and halides in our tests, it told rightly whether a magnet has a net moment or is an antiferromagnet in 82 of 96, made strong magnets' net moments 14% too large on average, and gave moments to 13 of 22 that have no magnetic order. Its competing phases and elements may have used any of our builds. Put on one zero, their energies agreed within 0.13 meV per atom in nine of ten, but about one magnetic run in fifty ended in another state."}, "notes": ["The moments are spins alone, and a site's is that within a sphere whose radius is about 0.4 of its atom's shortest bond.", "A label such as Ti2 counts that element's sites, in the structure's order.", "r²SCAN puts the magnetic metals Cr, Fe and Co too low in energy beside many of their compounds, so one that has been made can seem unstable, most of all where that element is among its competing phases.", "Plain r²SCAN's moments in the antiferromagnetic metals that we tested were about right where the measured ones are large, but 1 to 2 μB too high where those are about 2 μB or less. Plain r²SCAN also gives moments, small or large, to many metals that have no magnetic order."], "caution": "Some of these results are doubtful; see the notes after them.", "values": {"magnetic_order": "antiferromagnetic", "kind_of_order_is_decided_in_this_method": true, "net_moment_μB_per_formula_unit": 0.0, "site_moments_μB": {"Ti2": [0.08, -0.08], "Co": [1.42, -1.42]}, "list_of_orders": [{"order": "the ground state's order (spins opposed in none of the Co–Co pairs at 4.17 Å and all at 7.70 Å)", "energy_meV_per_magnetic_atom": -7.8}, {"order": "parallel spins", "energy_meV_per_magnetic_atom": 0}, {"order": "spins opposed in all of the Co–Co pairs at 4.17 Å and half at 7.70 Å", "energy_meV_per_magnetic_atom": 2.4}, {"order": "spins opposed in 1/4 of the Co–Co pairs at 4.17 Å and 3/4 at 7.70 Å", "energy_meV_per_magnetic_atom": 33}]}, "structure": {"cell": {"a": 4.169, "c": 14.222}, "sites": [["Ti", "4e", 0, 0, 0.2495], ["Ti", "8g", 0, 0.5, 0.1125], ["Co", "2a", 0, 0, 0], ["Cu", "2b", 0, 0, 0.5]], "relaxed_in": "r²SCAN", "starting_structure": "a calculated one from the Alexandria database"}, "ground_state": {"method": "r²SCAN", "program": "dft", "energy_above_hull_meV_per_atom": 53}, "notes_on_the_results": {"notes": ["By their coarse meshes of k-points, the list's energies can be several meV off.", "Spins are parallel out to 5.90 Å, and opposed in all of the Co–Co pairs at 7.70 Å and in none at 8.34 Å. The spins form alternating (001) layers, 7.1 Å apart.", "This is the lowest state found from six collinear starts. The list's distances and energies, per Co, are from rougher runs with fewer k-points, on the structure relaxed from parallel spins. With the full k-points, and relaxed only where that promised a gain, this state lies 7.1 meV per Co below parallel spins. Relaxing this order promised next to no gain, so its structure is the one to which the parallel start relaxed. The list leaves out further states, from +86 up."]}}